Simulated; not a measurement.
{"formula": "HfO2", "space_group": "P4_2/nmc", "property": "a dopant's or impurity's charge states, levels and formation energy", "of": {"defect": "Cu on Hf's site"}, "series": ["Guests on Hf's site in HfO2 (P4_2/nmc)", "Cu on Hf's site in different crystals"], "results": {"r²SCAN": {"method": {"name": "r²SCAN supercell at one k-point, searched from several starting structures in PBEsol, corrected for its size, and set against HSE06's band edges", "program": "VASP 6.6.1 for the supercells and the alignment of the band edges, and our DFT code for the host's permittivities, gap in HSE06 and competing phases, with our own scripts for the search, the relaxations and the size correction", "known_error": "As it's run here, against 45 measured levels of 3d metals on a site (19 in Si or Ge), this method was 0.21 eV off on average, or 17% of the gap (101% at worst), and mostly too high, where guessing mid-gap is 24% off. Any that it didn't find in the gap (8) count as at its edge. That missed our pass mark, since it often mistook the change from one guest to another. As it's run here, 30 levels of 3d metals were 0.19 eV from measured ones on average, or 22% of their mean depth, and mostly too high. Any that it didn't find in the gap (1) count as at its edge. The tests of the method as it's run here weren't blind: the calculation, and our rules for which values count, were refined after results on those cases had been seen, though nothing was fitted to them. With earlier builds and no larger supercell, a blind test passed our mark on 28 levels of Ti to Cu, nearly all in tetrahedral semiconductors, whose depths were 0.18 eV from measured ones on average (21% of the mean depth), though both in gaps of over 3.5 eV were 0.8 eV too high. Formation energies were checked only for 8 interstitial 3d metals in Si, and were 0.43 eV (16%) from measured ones on average, and mostly too low.", "formation_energies": "They are VASP's, and aren't shifted to our DFT code's, since no repeat in that code gave one. Only one of the host's elements is set by our DFT code's formation energy of the host. VASP's PAW files here are lighter, and on 247 binary compounds such files' formation energies differed from our DFT code's by 2% on average, but by up to 0.6 eV an ion in oxides."}, "values": {"stable_charges": null, "transition_levels": null, "formation_energy_with_fermi_level_at_valence_band_top_eV": null, "formation_energy_with_fermi_level_in_mid_gap_eV": null}}, "HSE06": {"method": {"name": "HSE06 supercell at one k-point, with the atoms relaxed from where r²SCAN left them after a search in PBEsol, and also from where the other hybrid did, and corrected for its size", "program": "Our DFT code, after the semilocal runs in VASP 6.6.1, with our own scripts for the search, the relaxations and the size correction", "known_error": "As it's run here, against 45 measured levels of 3d metals on a site (19 in Si or Ge), this method was 0.18 eV off on average, or 16% of the gap (101% at worst), where guessing mid-gap is 24% off. Any that it didn't find in the gap (7) count as at its edge. That missed our pass mark, since it often mistook the change from one guest to another. As it's run here, 30 levels of 3d metals were 0.18 eV from measured ones on average, or 21% of their mean depth. Any that it didn't find in the gap (5) count as at its edge. The tests of the method as it's run here weren't blind: the calculation, and our rules for which values count, were refined after results on those cases had been seen, though nothing was fitted to them."}, "values": {"stable_charges": null, "transition_levels": null}}, "DD-RSH-CAM": {"method": {"name": "DD-RSH-CAM supercell at one k-point, with the atoms relaxed from where r²SCAN left them after a search in PBEsol, and corrected for its size", "program": "Our DFT code, after the semilocal runs in VASP 6.6.1, with our own scripts for the search, the relaxations and the size correction", "known_error": "As it's run here, against 42 measured levels of 3d metals on a site (19 in Si or Ge), this method was 0.23 eV off on average, or 19% of the gap (89% at worst), where guessing mid-gap is 24% off. Any that it didn't find in the gap (7) count as at its edge. That missed our pass mark, since it often mistook the change from one guest to another. It gave no value for 3 more. As it's run here, 27 levels of 3d metals were 0.44 eV from measured ones on average, or 51% of their mean depth. We count that as a miss. Any that it didn't find in the gap (7) count as at its edge. It gave no value for 3 more, which may be the harder ones. The tests of the method as it's run here weren't blind: the calculation, and our rules for which values count, were refined after results on those cases had been seen, though nothing was fitted to them."}, "values": {"stable_charges": null, "transition_levels": null}}}, "explaining_quantities": {"about": "These are for the first supercell, and the charges that came out stable, except those whose energy is only an estimate. Each functional relaxes from the last one's structure, and stops once it's predicted to gain under 8 meV more (16 in r²SCAN, after its first step), so distances may be a few hundredths of an Å off its own minimum, or still the last one's. One k-point can split bonds that should be equal, by as much as 6% for a soft centre in a narrow gap, and so a splitting of that size doesn't show a real distortion. A guest's move off its site may be false too. Orbitals are Kohn–Sham ones at the supercell's one k-point, which misses the band edges, and count from that functional's own valence-band top with no correction for the cell's charge, so they aren't transition levels. The nearest atoms needn't all be bonded.", "host_band_edges_on_r²SCAN's_structure_with_the_mean_potentials_aligned": {"r²SCAN": {"valence_band_top_eV": 0.0, "conduction_band_bottom_eV": 5.25}, "HSE06": {"valence_band_top_eV": -0.68, "conduction_band_bottom_eV": 5.68}}, "r²SCAN": {"moments_and_shares": "within VASP's atomic spheres", "nearest_atoms_of_the_replaced_atom_Å": {"O": [2.05, 2.05, 2.05, 2.05, 2.39, 2.39, 2.39, 2.39]}, "by_charge": {"+7": {"is_settled": false, "nearest_atoms_Å": {"O": [1.8, 1.8, 1.82, 1.83, 2.17, 2.61, 2.79, 2.86]}, "guest_off_its_site_Å": 0.92, "largest_move_of_a_host_atom_Å": 1.25, "moment_on_the_guest_μB": 0.1, "highest_filled_orbital": {"eV": 0.33, "percent_on_the_guest": 12}, "lowest_empty_orbital": {"eV": 1.08, "percent_on_the_guest": 13}}, "-1": {"is_settled": false, "no_atom_moved_in_this_functional": true, "nearest_atoms_Å": {"O": [1.97, 1.97, 2.07, 2.08, 2.16, 2.18, 2.92, 2.92]}, "guest_off_its_site_Å": 0.33, "largest_move_of_a_host_atom_Å": 0.36, "moment_on_the_guest_μB": 0.93, "highest_filled_orbital": {"eV": 0.13, "percent_on_the_guest": 21}, "lowest_empty_orbital": {"eV": 1.23, "percent_on_the_guest": 52}}, "-2": {"is_settled": false, "nearest_atoms_Å": {"O": [1.95, 1.98, 2.04, 2.09, 2.44, 2.5, 2.89, 2.91]}, "guest_off_its_site_Å": 0.32, "largest_move_of_a_host_atom_Å": 0.33, "the_cell's_moment_μB": 1, "moment_on_the_guest_μB": 0.67, "highest_filled_orbital": {"eV": 0.96, "percent_on_the_guest": 72}, "lowest_empty_orbital": {"eV": 2.47, "percent_on_the_guest": 71}}, "-3": {"is_settled": false, "nearest_atoms_Å": {"O": [2.1, 2.11, 2.14, 2.4, 2.49, 2.63, 2.7, 2.73]}, "guest_off_its_site_Å": 0.24, "largest_move_of_a_host_atom_Å": 0.29, "the_cell's_moment_μB": 0, "highest_filled_orbital": {"eV": 3.26, "percent_on_the_guest": 92}, "lowest_empty_orbital": {"eV": 5.34, "percent_on_the_guest": 1}}}}, "HSE06": {"moments_and_shares": "Hirshfeld's and Voronoi's, in our DFT code", "nearest_atoms_of_the_replaced_atom_Å": {"O": [2.06, 2.06, 2.06, 2.07, 2.38, 2.38, 2.38, 2.38]}, "by_charge": {"+7": {"is_settled": false, "nearest_atoms_Å": {"O": [1.78, 1.79, 1.8, 2.3, 2.61, 2.84, 2.87]}, "guest_off_its_site_Å": 0.96, "largest_move_of_a_host_atom_Å": 1.31, "moment_on_the_guest_μB": 0.03, "highest_filled_orbital": {"eV": 0.25, "percent_on_the_guest": 4}, "lowest_empty_orbital": {"eV": 2.52, "percent_on_the_guest": 3}}, "+6": {"is_settled": false, "nearest_atoms_Å": {"O": [1.79, 1.8, 1.82, 2.19, 2.69, 2.84, 2.88]}, "guest_off_its_site_Å": 0.87, "largest_move_of_a_host_atom_Å": 1.28, "the_cell's_moment_μB": 1, "moment_on_the_guest_μB": 0.01, "highest_filled_orbital": {"eV": 0.81, "percent_on_the_guest": 6}, "lowest_empty_orbital": {"eV": 3.03, "percent_on_the_guest": 4}}, "-2": {"is_settled": false, "nearest_atoms_Å": {"O": [1.95, 1.99, 2.03, 2.08, 2.42, 2.48, 2.87, 2.88]}, "guest_off_its_site_Å": 0.32, "largest_move_of_a_host_atom_Å": 0.31, "the_cell's_moment_μB": 1, "moment_on_the_guest_μB": 0.77, "highest_filled_orbital": {"eV": 0.28, "percent_on_the_guest": 16}, "lowest_empty_orbital": {"eV": 4.48, "percent_on_the_guest": 72}}, "-3": {"is_settled": false, "nearest_atoms_Å": {"O": [2.18, 2.19, 2.21, 2.3, 2.52, 2.56, 2.6, 2.62]}, "guest_off_its_site_Å": 0.06, "largest_move_of_a_host_atom_Å": 0.26, "the_cell's_moment_μB": 0, "highest_filled_orbital": {"eV": 2.73, "percent_on_the_guest": 85}, "lowest_empty_orbital": {"eV": 6.51, "percent_on_the_guest": 1}}}}, "DD-RSH-CAM": {"moments_and_shares": "Hirshfeld's and Voronoi's, in our DFT code", "nearest_atoms_of_the_replaced_atom_Å": {"O": [2.06, 2.06, 2.06, 2.06, 2.38, 2.38, 2.38, 2.39]}, "by_charge": {"+7": {"is_settled": false, "nearest_atoms_Å": {"O": [1.78, 1.79, 1.8, 1.8, 2.32, 2.6, 2.84, 2.88]}, "guest_off_its_site_Å": 0.96, "largest_move_of_a_host_atom_Å": 1.3, "moment_on_the_guest_μB": -0.24, "highest_filled_orbital": {"eV": 0.22}, "lowest_empty_orbital": {"eV": 3.83, "percent_on_the_guest": 3}}, "+6": {"is_settled": false, "nearest_atoms_Å": {"O": [1.79, 1.8, 1.82, 2.16, 2.7, 2.82, 2.86]}, "guest_off_its_site_Å": 0.85, "largest_move_of_a_host_atom_Å": 1.27, "the_cell's_moment_μB": 1, "moment_on_the_guest_μB": -0.26, "highest_filled_orbital": {"eV": 0.68}, "lowest_empty_orbital": {"eV": 4.15, "percent_on_the_guest": 40}}, "+1": {"is_settled": false, "nearest_atoms_Å": {"O": [1.91, 1.95, 2.02, 2.09, 2.35, 2.54, 2.69, 2.79]}, "guest_off_its_site_Å": 0.31, "largest_move_of_a_host_atom_Å": 1.36, "the_cell's_moment_μB": 0, "moment_on_the_guest_μB": 0.85, "highest_filled_orbital": {"eV": 0.01}, "lowest_empty_orbital": {"eV": 4.15}}, "-2": {"is_settled": false, "nearest_atoms_Å": {"O": [1.98, 2.01, 2.04, 2.12, 2.38, 2.46, 2.84, 2.85]}, "guest_off_its_site_Å": 0.29, "largest_move_of_a_host_atom_Å": 0.3, "the_cell's_moment_μB": 1, "moment_on_the_guest_μB": 0.88, "highest_filled_orbital": {"eV": -0.01, "percent_on_the_guest": 4}, "lowest_empty_orbital": {"eV": 7.44, "percent_on_the_guest": 33}}, "-3": {"is_settled": false, "nearest_atoms_Å": {"O": [2.22, 2.23, 2.25, 2.3, 2.52, 2.55, 2.57, 2.6]}, "guest_off_its_site_Å": 0.04, "largest_move_of_a_host_atom_Å": 0.27, "the_cell's_moment_μB": 0, "highest_filled_orbital": {"eV": 1.87, "percent_on_the_guest": 79}, "lowest_empty_orbital": {"eV": 7.54, "percent_on_the_guest": 1}}}}}, "structure": {"host": {"relaxed_in": "r²SCAN", "relaxed_by": "our DFT code", "origin_choice": 2, "cell": {"a": 3.576, "c": 5.202}, "sites": [["Hf", "2a", 0.75, 0.25, 0.75], ["O", "4d", 0.25, 0.25, 0.0538]], "starting_structure": "a calculated one from the Materials Project"}, "defect_in_r²SCAN": {"supercell_vectors_Å": [[3.576, 7.153, -5.202], [3.576, 7.153, 5.202], [7.153, -3.576, -5.202]], "the_16_nearest_atoms_from_the_guest_by_charge_Å": {"+7, not settled": [["O", -0.01, -1.57, 0.88], ["O", -1.77, -0.34, -0.08], ["O", 1.79, 0.02, -0.34], ["O", -0.07, 1.72, -0.63], ["O", -0.02, 0.7, 2.06], ["O", -0.08, -1.77, -1.92], ["O", 1.16, 0.19, 2.53], ["O", -1.16, 0.16, 2.62], ["Hf", 1.76, 1.74, -1.81], ["Hf", 2.03, -1.8, -1.72], ["Hf", -2.14, -1.67, -1.77], ["Hf", -1.82, 2.04, -1.77], ["O", -2.09, 0.23, -2.67], ["O", 1.76, -0.07, -2.94], ["Hf", 3.62, 0.16, 0.85], ["O", 0.06, 1.91, -3.24]], "-1, not settled": [["O", -0.03, 1.85, 0.67], ["O", 0.02, -1.85, 0.69], ["O", -1.59, 0.01, -1.33], ["O", 1.6, -0.03, -1.33], ["O", 1.76, 0.02, 1.25], ["O", -1.78, -0.02, 1.26], ["O", 0.04, 2.12, -2.02], ["O", -0.05, -2.12, -2.01], ["Hf", 1.81, -1.8, 2.23], ["Hf", -1.81, 1.81, 2.23], ["Hf", -1.76, -1.82, 2.3], ["Hf", 1.76, 1.82, 2.28], ["Hf", -3.43, 0.01, -0.4], ["Hf", 3.44, 0.01, -0.39], ["Hf", -0.04, -3.57, -0.39], ["Hf", 0.04, 3.57, -0.4]], "-2, not settled": [["O", -1.83, 0.22, -0.64], ["O", 1.86, 0.13, -0.69], ["O", -0.03, 1.58, 1.28], ["O", -0.03, -1.72, -1.19], ["O", 0.02, -1.89, 1.55], ["O", 0.01, 2.08, -1.38], ["O", 2.06, -0.09, 2.03], ["O", -2.1, -0.08, 2.01], ["Hf", 1.77, -1.8, -2.21], ["Hf", -1.81, 1.71, -2.26], ["Hf", 0.01, 3.39, 0.35], ["Hf", 1.78, 1.78, -2.3], ["Hf", -1.78, -1.92, -2.3], ["Hf", -0.03, -3.52, 0.37], ["Hf", -3.54, 0.0, 0.4], ["Hf", 3.54, -0.13, 0.42]], "-3, not settled": [["O", -1.69, -0.11, -1.25], ["O", 0.21, 1.82, 1.05], ["O", 0.28, -1.85, 1.04], ["O", -1.82, -0.03, 1.57], ["O", 2.13, 0.0, -1.29], ["O", 0.22, 1.96, -1.74], ["O", 0.23, -2.05, -1.74], ["O", 2.26, -0.01, 1.54], ["Hf", -3.29, 0.05, -0.04], ["Hf", -1.48, -1.79, 2.54], ["Hf", 0.25, 3.45, -0.11], ["Hf", -1.62, 1.78, 2.49], ["Hf", 0.17, -3.49, -0.11], ["Hf", -1.55, 1.69, -2.71], ["Hf", 1.9, 1.74, 2.53], ["Hf", -1.57, -1.84, -2.7]]}}}, "notes": {"on all the methods": ["Charges from +7 to −4 were calculated, in a supercell of 60 atoms whose images lie 9.5 Å apart. There, at one mean-value k-point, away from Γ, VASP relaxed 68 defect structures with PBEsol, and then, with r²SCAN, the best at each charge that the defect held. A relaxation stops, often at its first step in the second functional, once it is predicted to gain under 4 meV more in the first or 8 meV in the second (16 after its first step), and that gain is counted. One that runs out of steps may have up to 50 meV left. The size correction (after Kumagai and Oba) uses a static permittivity of 17 to 175 by axis.", "Only the nearest neighbours are listed, so longer bonds may be left out.", "Every value leaves out spin–orbit coupling, which in r²SCAN hardly changes the host's gap.", "The host was relaxed with its symmetry kept. On a coarser k-mesh that both codes took, VASP's gap with the supercell's PAW files differs from our DFT code's in HSE06 by −0.059 eV (−0.9%), and in DD-RSH-CAM by −0.156 eV (−2.1%). The conduction-band bottom is set by our DFT code's gap, so depths below it from VASP's cells would change by as much against VASP's own.", "DD-RSH-CAM's share of exact exchange comes from the electronic permittivity in r²SCAN, and wasn't made self-consistent. Fitted to the screening in the random-phase approximation on r²SCAN's bands, its inverse range is 1.53 Å⁻¹.", "The search can miss a lower structure. In the quickest 59 settled defects of a random sample, twelve further random starting structures at each charge that they held lowered the least energy at some Fermi level by over 0.1 eV in 8, in r²SCAN's first supercell, and by up to 1.3 eV (26% of that gap). This record's search had no such random structures.", "To scale any error here, 0.1 eV is 1.6% of this crystal's gap in HSE06. The tests and other runs of ours that the methods' notes cite mostly used earlier builds of the programs."], "on r²SCAN": ["The band edges are HSE06's, by our DFT code, 6.4 eV apart, with the top placed by VASP. Aligned by the mean electrostatic potential, HSE06's valence-band top lies 0.68 eV below r²SCAN's, and its conduction-band bottom 0.43 eV above r²SCAN's, whose gap is 5.25 eV with the supercell's settings. Unless it is said below, a deep level stays put while those edges move, so its depth changes by that edge's shift.", "The defect's levels aren't settled, since at a charge of −4 a rearrangement reached the far half of the cell. Started from the same rearrangement, the perfect supercell gains nothing that matters in PBEsol, so the rearrangement is the defect's own, and reaches too far for this cell.", "The study goes on without counting those runs of the defect, so none of the numbers below is settled. That leaves no calculated state at a charge of −4, though one there may be stable. It may lie far lower, so any formation energy below may be far too high, and any charge beyond those that were calculated is a guess. As the Fermi level rises through the gap, the defect's charge goes from +7 to −1, then −2, then −3. (+7/−1) lies 1.37 eV above the valence-band top and 5.00 eV below the conduction-band bottom.", "At a charge of −3, it has 5 O at 2.10 to 2.49 Å, where Hf had 8 O at 2.06 to 2.39 Å (of which 3 O are now 2.63 to 2.73 Å away). At a charge of −2, with one unpaired electron and 69% of the atoms' spin on one Cu, it has 5 O at 1.95 to 2.50 Å, where Hf had 8 O at 2.06 to 2.39 Å (of which 3 O are now 2.44 to 2.91 Å away), and lies 0.3 Å off the site. At a charge of −1, with two unpaired electrons and 48% of the atoms' spin on one Cu, it has 6 O at 1.97 to 2.18 Å, where Hf had 8 O at 2.06 to 2.39 Å (of which 2 O are now 2.92 Å away), and lies 0.3 Å off the site. At a charge of +7, with two unpaired electrons and 53% of the atoms' spin on two O, it has 5 O at 1.80 to 2.17 Å, where Hf had 8 O at 2.06 to 2.39 Å (of which 3 O are now 2.61 to 2.86 Å away), and lies 0.9 Å off the site, and 3 O atoms have moved 1.1 to 1.2 Å off their sites, and two O have formed a bond of 1.37 Å.", "Where the energy is below zero, the defect would form until it had moved the Fermi level.", "Its luminescence isn't settled, since its levels aren't, so these numbers are only for information. The atoms then move, by 7.5 amu^½ Å in mass-weighted distance, and give 1.38 eV to phonons, so the emission peaks at 2.19 eV. Of that relaxation, 0.45 eV is the correction for the cell's size, mostly for the ions' polarisation beyond it. The motion and its forces are only those within the cell. By the forces that set off that motion, the phonons' mean energy is 41 meV, and so the Huang–Rhys factor is 34. That makes the band 0.56 eV wide at half its height in the cold, and 0.69 eV at 300 K. The two states' parabolas cross 0.87 eV up, which is the classical barrier to capture without light. Any error in HSE06's gap passes into these energies.", "At a charge of −1 and −4 at least one starting structure didn't settle, or moved atoms too far out for this cell, and is left out. Where Cu has a partly filled d or f shell, its levels are less sure, since r²SCAN misplaces such a shell. The spin isn't settled, since with no unpaired electrons the charge of −1 lies only about 0.03 eV higher than with two. At a charge of +7 the correction for the cell's size is −0.7 eV. It takes the charge as a point, and hasn't been tested here at so high a charge, so what rests on that state is less sure than usual. The search stops at a charge of +7, though the defect may have more electrons to lose. So a level may be missing, and the formation energy too high where the Fermi level is low.", "These further numbers aren't settled. A state at a charge of −4 isn't counted, since a rearrangement reached the far half of the cell. If it is counted, then by r²SCAN's own states, at +7, +6, +5, +4, +3, +2, +1, 0, −1, −2, −3 and −4, (−3/−4) lies 0.72 eV below the conduction-band bottom.", "The chemical potentials rest on energies at 0 K in r²SCAN, by our DFT code, of the elements, the host and any competing phases, each relaxed within its symmetry and searched for lower magnetic states in small cells. Those phases were picked from lists of known and predicted crystals by earlier calculations and learned potentials' estimates, so one may have been missed. Unmeasured cells that seem to be only the host with a little of the guest weren't counted."], "on HSE06": ["The defect's levels aren't settled, since at a charge of −4 a rearrangement reached the far half of the cell. Started from the same rearrangement, the perfect supercell gains nothing that matters in PBEsol, so the rearrangement is the defect's own, and reaches too far for this cell. The study goes on without counting those runs of the defect, so none of the numbers below is settled. That leaves no calculated state at a charge of −4, though one there may be stable. It may lie far lower, so any formation energy below may be far too high, and any charge beyond those that were calculated is a guess.", "Our DFT code then relaxed the perfect cell and 17 of the defect's structures in HSE06, on the same lattice. The perfect cell's atoms moved by up to 0.02 Å, which gained 0.04 eV, and the defect's structures were given the same moves beforehand. The valence-band top and the gap of 6.33 eV are HSE06's by our DFT code for the crystal's own cell, whose atoms were relaxed likewise, but on a k-mesh and with its symmetry kept. That narrowed the gap by 0.03 eV.", "At each structure's end our DFT code searched for a lower electronic state, with the net spin free. The atoms were held in that search, so it can miss a state that is lower only once they have moved. At a charge of +5 the state that counts is that search's, with opposed moments and no net spin, and lies 0.22 eV below the state with no net spin from which the search began, which is part of its gain on relaxing.", "At a charge of +1 the defect was also relaxed from the structure and spin that it has in DD-RSH-CAM, which gave the state that counts, whose gain on relaxing is from there. At a charge of −1 the defect was also relaxed from the structure and spin that it has in DD-RSH-CAM, which gave no clearly lower state that it holds tightly.", "At a charge of −3, it has 8 O at 2.18 to 2.62 Å, where Hf had 8 O at 2.07 to 2.38 Å. At a charge of −2, with one unpaired electron and 76% of the atoms' spin on one Cu, it has 5 O at 1.95 to 2.48 Å, where Hf had 8 O at 2.07 to 2.38 Å (of which 3 O are now 2.42 to 2.88 Å away), and lies 0.3 Å off the site. At a charge of +6, with one unpaired electron and 82% of the atoms' spin on one O, it has 5 O at 1.79 to 2.19 Å, where Hf had 8 O at 2.07 to 2.38 Å (of which 3 O are now 2.69 to 2.88 Å away), and lies 0.9 Å off the site, and 3 O atoms have moved 1.1 to 1.3 Å off their sites, and two O have formed a bond of 1.41 Å. At a charge of +7, with two unpaired electrons and 59% of the atoms' spin on two O, it has 4 O at 1.80 Å, where Hf had 8 O at 2.07 to 2.38 Å (of which 4 O are now 2.30 to 2.87 Å away), and lies 1.0 Å off the site, and 3 O atoms have moved 1.1 to 1.3 Å off their sites, and two O have formed a bond of 1.31 Å.", "The defect's own relaxation in HSE06 gained 0.21 eV at +7, 0.13 eV at +6, 0.35 eV at +5, 0.16 eV at +4, 0.10 eV at +3, 0.16 eV at +2, 0.06 eV at +1, 0.37 eV at 0, 0.04 eV at −1, 0.02 eV at −2 and 0.05 eV at −3.", "Its luminescence isn't settled, since its levels aren't, so these numbers are only for information. The atoms then move, by 6.0 amu^½ Å in mass-weighted distance, and give 1.45 eV to phonons, so the emission peaks at 2.21 eV. Of that relaxation, 0.50 eV is the correction for the cell's size, mostly for the ions' polarisation beyond it. The motion and its forces are only those within the cell. By the forces that set off that motion, the phonons' mean energy is 48 meV, and so the Huang–Rhys factor is 31. That makes the band 0.62 eV wide at half its height in the cold, and 0.73 eV at 300 K. The two states' parabolas cross 0.84 eV up, which is the classical barrier to capture without light. Any error in HSE06's gap passes into these energies.", "At a charge of −1 and −4 at least one starting structure didn't settle, or moved atoms too far out for this cell, and is left out. Where Cu has a partly filled d or f shell, its levels are less sure, since its starting structures and spins come from semilocal functionals, and a hybrid too can misplace such a shell. At a charge of +7 the correction for the cell's size is −0.7 eV. It takes the charge as a point, and hasn't been tested here at so high a charge, so what rests on that state is less sure than usual. The search stops at a charge of +7, though the defect may have more electrons to lose. So a level may be missing where the Fermi level is low.", "These further numbers aren't settled. A state at a charge of −4 isn't counted, since a rearrangement reached the far half of the cell before the hybrid's own relaxation. If it is counted, then by HSE06's own states, at +7, +6, +5, +4, +3, +2, +1, 0, −1, −2, −3 and −4, (−3/−4) lies 0.51 eV below the conduction-band bottom."], "on DD-RSH-CAM": ["The defect's levels aren't settled, since at a charge of −4 a rearrangement reached the far half of the cell. Started from the same rearrangement, the perfect supercell gains nothing that matters in PBEsol, so the rearrangement is the defect's own, and reaches too far for this cell. The study goes on without counting those runs of the defect, so none of the numbers below is settled. That leaves no calculated state at a charge of −4, though one there may be stable. It may lie far lower, so any formation energy below may be far too high, and any charge beyond those that were calculated is a guess.", "Our DFT code then relaxed the perfect cell and 15 of the defect's structures in DD-RSH-CAM, on the same lattice. The perfect cell's atoms moved by up to 0.02 Å, which gained 0.02 eV, and the defect's structures were given the same moves beforehand. The valence-band top and the gap of 7.35 eV are DD-RSH-CAM's by our DFT code for the crystal's own cell, whose atoms were relaxed likewise, but on a k-mesh and with its symmetry kept. That narrowed the gap by 0.01 eV. DD-RSH-CAM's share of exact exchange falls from 100% at short range to 21% at long range, which is the inverse of the crystal's electronic permittivity, and is half way between at 0.3 Å. Where a band edge is made of d levels whose shell isn't full, DD-RSH-CAM's gap can be far too wide: by 1 to 3 eV in the monoxides from MnO to NiO (Liu et al., 2020, J. Phys.: Condens. Matter 32, 015502). In our tests it is 0.7 eV too wide in TiO₂, whose shell is empty, and in LiCoO₂, whose cobalt has no moment, it is 6.5 eV where HSE06 gives 4.2.", "At each structure's end our DFT code searched for a lower electronic state, with the net spin free. The atoms were held in that search, so it can miss a state that is lower only once they have moved. At a charge of +2 the state that counts is that search's, with three unpaired electrons, and lies 0.03 eV below the state with one unpaired electron from which the search began, which is part of its gain on relaxing. At a charge of +1 the state that counts is that search's, with opposed moments and no net spin, and lies 1.17 eV below the state with no net spin from which the search began, which is part of its gain on relaxing. At a charge of −1 the state that counts is that search's, with opposed moments and no net spin, and lies 0.83 eV below the state with no net spin from which the search began, which is part of its gain on relaxing.", "It takes more than one electron at once (negative U), and there the charge +5 lies 0.52 eV higher, +4 lies 0.69 eV higher, +3 lies 0.79 eV higher and +2 lies 0.87 eV higher. (+1/−2) lies 2.19 eV above the valence-band top and 5.16 eV below the conduction-band bottom.", "That puts (+7/−1) 5.00 eV, (−1/−2) 4.56 eV and (−2/−3) 2.80 eV below HSE06's conduction-band bottom.", "At a charge of −3, it has 8 O at 2.22 to 2.60 Å, where Hf had 8 O at 2.07 to 2.38 Å. At a charge of −2, with one unpaired electron and 87% of the atoms' spin on one Cu, it has 6 O at 1.98 to 2.46 Å, where Hf had 8 O at 2.07 to 2.38 Å (of which 2 O are now 2.85 Å away), and lies 0.3 Å off the site. At a charge of +1, it has 5 O at 1.91 to 2.54 Å, where Hf had 8 O at 2.07 to 2.38 Å (of which 3 O are now 2.35 to 2.79 Å away), and lies 0.3 Å off the site, and one O atom has moved 1.4 Å off its site, and two O have formed a bond of 1.42 Å. At a charge of +6, with one unpaired electron and 59% of the atoms' spin on one O, it has 5 O at 1.79 to 2.16 Å, where Hf had 8 O at 2.07 to 2.38 Å (of which 3 O are now 2.70 to 2.86 Å away), and lies 0.9 Å off the site, and 3 O atoms have moved 1.1 to 1.3 Å off their sites, and two O have formed a bond of 1.39 Å. At a charge of +7, with two unpaired electrons and 52% of the atoms' spin on two O, it has 4 O at 1.78 to 1.80 Å, where Hf had 8 O at 2.07 to 2.38 Å (of which 4 O are now 2.32 to 2.88 Å away), and lies 1.0 Å off the site, and 3 O atoms have moved 1.1 to 1.3 Å off their sites, and two O have formed a bond of 1.29 Å.", "The defect's own relaxation in DD-RSH-CAM gained 0.36 eV at +7, 0.18 eV at +6, 2.94 eV at +5, 1.00 eV at +4, 0.60 eV at +3, 0.92 eV at +2, 1.31 eV at +1, 0.93 eV at 0, 0.91 eV at −1, 0.05 eV at −2 and 0.09 eV at −3.", "Its luminescence isn't settled, since its levels aren't, so these numbers are only for information. The atoms then move, by 5.6 amu^½ Å in mass-weighted distance, and give 1.52 eV to phonons, so the emission peaks at 3.56 eV. Of that relaxation, 0.56 eV is the correction for the cell's size, mostly for the ions' polarisation beyond it. The motion and its forces are only those within the cell. By the forces that set off that motion, the phonons' mean energy is 50 meV, and so the Huang–Rhys factor is 31. That makes the band 0.65 eV wide at half its height in the cold, and 0.75 eV at 300 K. The two states' parabolas cross 2.1 eV up, which is the classical barrier to capture without light. Any error in DD-RSH-CAM's gap passes into these energies.", "At a charge of −1 and −4 at least one starting structure didn't settle, or moved atoms too far out for this cell, and is left out. Where Cu has a partly filled d or f shell, its levels are less sure, since its starting structures and spins come from semilocal functionals, and a hybrid too can misplace such a shell. At a charge of +7 the correction for the cell's size is −0.6 eV. It takes the charge as a point, and hasn't been tested here at so high a charge, so what rests on that state is less sure than usual. The search stops at a charge of +7, though the defect may have more electrons to lose. So a level may be missing where the Fermi level is low.", "These further numbers aren't settled. A state at a charge of −4 isn't counted, since a rearrangement reached the far half of the cell before the hybrid's own relaxation. If it is counted, then by DD-RSH-CAM's own states, at +7, +6, +5, +4, +3, +2, +1, 0, −1, −2, −3 and −4, (−3/−4) lies 0.81 eV below the conduction-band bottom."]}, "run_times": ["HSE06 single point, with a search for lower states, in our DFT code, 2 runs (60 atoms): 285 to 1,291 s each on 8 vCPUs (AMD EPYC, Intel Xeon).", "HSE06 relaxation, with a search for lower states, in our DFT code, 20 runs (60 atoms): 189 to 7,266 s each on 8 vCPUs (AMD EPYC, Intel Xeon).", "HSE06 band edges of the host in our DFT code (6 atoms): 10 s on 16 vCPUs (AMD EPYC).", "HSE06 relaxation of the host's own cell in our DFT code (6 atoms): 26 s on 8 vCPUs (Intel Xeon).", "HSE06 band edges of the host in our DFT code (6 atoms): 33 s on 8 vCPUs (Intel Xeon).", "DD-RSH-CAM single point, with a search for lower states, in our DFT code, 2 runs (60 atoms): 470 to 2,477 s each on 8 vCPUs (AMD EPYC, Intel Xeon).", "DD-RSH-CAM relaxation, with a search for lower states, in our DFT code, 18 runs (60 atoms): 292 to 11,461 s each on 8 vCPUs (AMD EPYC, Intel Xeon).", "DD-RSH-CAM band edges of the host in our DFT code (6 atoms): 11 s on 16 vCPUs (AMD EPYC).", "DD-RSH-CAM relaxation of the host's own cell in our DFT code (6 atoms): 35 s on 8 vCPUs (AMD EPYC).", "DD-RSH-CAM band edges of the host in our DFT code (6 atoms): 24 s on 8 vCPUs (AMD EPYC)."]}